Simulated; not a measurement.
{"formula": "K2CuMnSe4", "space_group": "Fddd", "property": "relaxed structure and formation energy", "method": {"name": "r²SCAN+rVV10", "program": "dft"}, "notes": ["A learned potential took the relaxation's first steps, and DFT finished it. No distortion of lower symmetry was looked for, except any that an order of spins or orbitals brings, so the crystal may be unstable against one.", "The hull is built from a list of measured and predicted phases of these elements, in the same method. Most of those were relaxed by a learned potential and then loosely by DFT, which in a few left the potential's cell as it was.", "In our tests the cohesive energies of 22 transition metals missed by 0.4 eV per atom on average, and a compound carries its elements' errors in proportion.", "The formation energy is relative to bcc K, fcc Cu, antiferromagnetic δ-Mn (lower in r²SCAN+rVV10 than its usual form) and trigonal Se.", "Our list of phases has no other structure of this formula, so none was compared.", "r²SCAN+rVV10 can give a metal moments that are too large, or that the real one lacks, and can choose the wrong order."], "caution": "Some of these results are doubtful; see the notes after them.", "values": {"formation_energy_eV_per_atom": -0.835, "energy_above_hull_meV_per_atom": 62, "cohesive_energy_eV_per_atom": 3.37, "band_gap_eV": 0.0, "states_at_fermi_level_per_eV_per_atom": 0.06, "unenhanced_sommerfeld_coefficient_mJ_per_K2_per_mol_of_atoms": 0.15, "density_g_per_cm3": 4.08, "volume_Å3_per_atom": 26.11, "magnetic_order": "ferromagnetic", "kind_of_order_is_decided_in_this_method": false, "net_moment_μB_per_formula_unit": 2.0, "dimensions_of_bonding": 3, "is_polar": false, "nearest_neighbours_Å": {"Mn–Se": 2.28, "Cu–Se": 2.39, "K–Se": 3.37}, "neighbours": {"K": "8 Se at 3.37 to 3.54 Å", "Cu": "4 Se at 2.39 Å and 2 Mn at 2.86 Å [CuSe₄ tetrahedron, angles 101 to 114°]", "Mn": "4 Se at 2.28 Å and 2 Cu at 2.86 Å [MnSe₄ tetrahedron]", "Se": "1 Mn at 2.28 Å, 1 Cu at 2.39 Å (Mn–Se–Cu 75°) and 4 K at 3.37 to 3.54 Å"}, "shortest_distances_of_other_pairs_Å": {"K–Cu": 3.85, "K–Mn": 3.85}, "lowest_mixture_of_other_formulas": [{"formula": "K2Se3", "space_group": "Cmc2_1", "share_of_atoms": 0.338, "formation_energy_eV_per_atom": -0.957, "structure_is_from": "the Materials Project"}, {"formula": "K2Mn3Se4", "space_group": "Ibam", "share_of_atoms": 0.274, "formation_energy_eV_per_atom": -1.179, "structure_is_by_analogy": true}, {"formula": "KCu2Se2", "space_group": "I4/mmm", "share_of_atoms": 0.27, "formation_energy_eV_per_atom": -0.643, "structure_is_from": "the Materials Project"}, {"formula": "CuMn2Se4", "space_group": "Fd-3m", "share_of_atoms": 0.118, "formation_energy_eV_per_atom": -0.653, "structure_is_by_analogy": true}], "energy_above_that_mixture_meV_per_atom": 62}, "structure": {"origin_choice": 2, "cell": {"a": 5.722, "b": 12.934, "c": 22.575}, "sites": [["K", "16g", 0.125, 0.125, 0.4425], ["Cu", "8a", 0.125, 0.125, 0.125], ["Mn", "8b", 0.125, 0.125, 0.625], ["Se", "32h", 0.1088, 0.2743, 0.9331]], "relaxed_in": "r²SCAN+rVV10", "before_relaxation": {"source": "a calculated one from the Alexandria database", "space_group": "Fddd", "origin_choice": 2, "cell": {"a": 5.767, "b": 13.366, "c": 23.138}, "sites": [["K", "16g", 0.125, 0.125, 0.443], ["Cu", "8a", 0.125, 0.125, 0.125], ["Mn", "8b", 0.125, 0.125, 0.625], ["Se", "32h", 0.1058, 0.2763, 0.9317]]}}, "notes_on_the_results": {"notes": ["The states at the Fermi level are averaged over about 0.1 eV. Its bands overlap so little that this average may be what gives it most of them, so they and the Sommerfeld coefficient are only rough.", "Through its 4 Se, Cu shares edges with 2 Mn. Through its 4 Se, Mn shares edges with 2 Cu. That count leaves out K.", "The relaxed crystal is itself among the listed phases, one from Alexandria.", "The magnetic order is undecided, since the lowest states are too close to rank with confidence.", "Any gap is under 0.05 eV, as the valence and conduction bands touch or nearly do. They are at most 0.04 eV apart.", "Its bands, in r²SCAN+rVV10, touch or overlap only slightly, and that functional can close a real gap."], "on_the_method": {"known_error": "On compounds with a large volume per atom in our tests, it missed measured formation enthalpies by 0.06 eV per atom and volumes by 1.7% on average. Its competing phases and elements may have used any of our builds. Put on one zero, their energies agreed within 0.13 meV per atom in nine of ten, but about one magnetic run in fifty ended in another state."}}, "run_times": {"relaxation_and_ground_state": ["The learned potential PET-OMat, first guess at the structure, which DFT may not use (16 atoms): 7 s on 4 vCPUs (AMD EPYC).", "r²SCAN+rVV10 single point, 2 runs (16 atoms): 15 s (80 k-points, light settings) and 18 s (20 k-points, spin-polarised) on 4 vCPUs (AMD EPYC).", "r²SCAN+rVV10 single point, 16 runs (spin-polarised): from 10 s (16 atoms, 120 k-points) to 2.3 min (32 atoms, 48 k-points, light settings) on 16 vCPUs, summing to 8.8 min.", "r²SCAN+rVV10 relaxation (16 atoms, 48 k-points, spin-polarised, 5 steps): 26 s on 16 vCPUs (Intel Xeon).", "r²SCAN+rVV10 single point with band energies, 5 runs (16 atoms, 240 k-points, spin-polarised): from 23 s (bands at 25 k-points) to 1.7 min (bands at 132 k-points) on 16 vCPUs, summing to 5.0 min.", "Together these used 3.8 vCPU-hours."]}}